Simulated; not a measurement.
{"formula": "VCrRhPt", "space_group": "I-4m2", "property": "magnetic ground state among collinear orders", "method": {"name": "r²SCAN", "program": "dft", "known_error": "On metals of V to Ni other than oxides and halides in our tests, it told rightly whether a magnet has a net moment or is an antiferromagnet in 82 of 96, made strong magnets' net moments 14% too large on average, and gave moments to 13 of 22 that have no magnetic order. Its competing phases and elements may have used any of our builds. Put on one zero, their energies agreed within 0.13 meV per atom in nine of ten, but about one magnetic run in fifty ended in another state."}, "notes": ["The moments are spins alone, and a site's is that within a sphere whose radius is about 0.4 of its atom's shortest bond.", "The values with spin–orbit coupling rest on a further run, with no atom moved and the spins started along c. All the others leave it out.", "r²SCAN puts the magnetic metals Cr, Fe and Co too low in energy beside many of their compounds, so one that has been made can seem unstable, most of all where that element is among its competing phases.", "Plain r²SCAN's moments in the antiferromagnetic metals that we tested were about right where the measured ones are large, but 1 to 2 μB too high where those are about 2 μB or less. Plain r²SCAN also gives moments, small or large, to many metals that have no magnetic order."], "caution": "Some of these results are doubtful; see the notes after them.", "values": {"magnetic_order": "antiferromagnetic", "kind_of_order_is_decided_in_this_method": true, "net_moment_μB_per_formula_unit": 0.0, "site_moments_μB": {"V": [1.24, -1.24], "Cr": [2.82, -2.82]}, "with_spin_orbit": {"sizes_of_spin_moments_μB": {"V": 1.24, "Cr": 2.81}}, "without_it_on_the_same_k_points": {"sizes_of_spin_moments_μB": {"V": 1.26, "Cr": 2.82}}, "list_of_orders": [{"order": "the ground state's order (spins opposed in all of the Cr–V pairs at 2.71 Å, none at 3.74 Å and none of the V–V pairs at 3.84 Å)", "energy_meV_per_magnetic_atom": -94}, {"order": "spins opposed in half of the Cr–V pairs at 2.71 Å, all at 3.74 Å and all of the V–V pairs at 3.84 Å", "energy_meV_per_magnetic_atom": -12.4}, {"order": "Cr opposed to V (spins opposed in all of the Cr–V pairs at 2.71 Å, all at 3.74 Å and none of the V–V pairs at 3.84 Å)", "energy_meV_per_magnetic_atom": 0}]}, "structure": {"cell": {"a": 3.856, "c": 7.487}, "sites": [["V", "2a", 0, 0, 0], ["Cr", "2b", 0, 0, 0.5], ["Rh", "2c", 0, 0.5, 0.25], ["Pt", "2d", 0, 0.5, 0.75]], "relaxed_in": "r²SCAN", "starting_structure": "a calculated one from the Alexandria database"}, "ground_state": {"method": "r²SCAN", "program": "dft", "energy_above_hull_meV_per_atom": 37}, "notes_on_the_results": {"notes": ["By their coarse meshes of k-points, the list's energies can be several meV off.", "Spins are opposed in all of the Cr–V pairs at 2.73 Å and in none at 3.74 Å. The spins form alternating (100) layers, 1.9 Å apart.", "This is the lowest state found from ten collinear starts. The list's distances and energies, per V or Cr atom, are from rougher runs with fewer k-points, on the structure relaxed from parallel spins. With the two compared states relaxed and with the full k-points, this state lies 100 meV per V or Cr atom below the state that parallel spins led to. Some spins of a parallel start turned over by themselves, so there is no relaxed parallel state to compare with. The list leaves out further states, from +16.2 up."]}}